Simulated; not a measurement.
{"formula": "BaPr2PtO5", "space_group": "P4/mbm", "property": "relaxed structure and formation energy", "method": {"name": "r²SCAN", "program": "our DFT code", "known_error": "On compounds of trivalent lanthanides with 4f in the core in our tests, it missed measured volumes by 1.5% and five formation enthalpies by 0.1 eV per atom on average. Its competing phases and elements may have used any of our builds. Put on one zero, their energies agreed within 0.13 meV per atom in nine of ten, but about one magnetic run in fifty ended in another state."}, "notes": ["A learned potential took the relaxation's first steps, and DFT finished it. No distortion of lower symmetry was looked for, except any that an order of spins or orbitals brings, so the crystal may be unstable against one.", "The values with spin–orbit coupling rest on a further run, with no atom moved. All the others leave it out.", "The hull is built from a list of measured and predicted phases of these elements, in the same method. Most of those were relaxed by a learned potential and then loosely by DFT, which in a few left the potential's cell as it was.", "A label such as O1 counts that element's sites, in the structure's order.", "The formation energy is relative to bcc Ba, double hcp Pr, fcc Pt and O₂ molecules.", "Our list of phases has no other structure of this formula, so none was compared.", "Pr is calculated as trivalent, with its 4f electrons held in the core, so their moment and levels are left out. Its PAW file is pslibrary's, regenerated with an added f projector that was set by agreement with VASP.", "Holding 4f in the core leaves false steps in formation energy from one lanthanide to the next. In our tests against measurement, and relative to La₂O₃, the sesquioxides in plain r²SCAN are bound too weakly by 0.4 eV for each Pr, 0.25 for Nd and 0.1 for Sm, and too strongly by up to 0.1 for Tb to Er and 0.2 for Tm. Gd's and Lu's, with 4f in the valence, are 0.15 and 0.2 too weak on that scale. The steps are smaller in alloys. The energy above the hull mostly cancels these steps. A frozen 4f shell overstates the lanthanides' contraction. In our r²SCAN tests against measured cells, insulators' volumes were typically 2% too large with Pr or Nd and 1 to 2% too small with Dy to Tm, against 0.5% too large with Y, La or Lu. Pr's filled 4f level can really lie above the anions' bands, and narrow the gap greatly. Pr₂O₃'s measured optical gap is 3.9 eV (quoted by Boust et al., arXiv:2110.00400), while in our test HSE06 gave 5.3 with Pr's 4f shell frozen.", "The gap in r²SCAN is usually too narrow, unless a real 4f level lies inside it.", "With spin–orbit coupling a gap in r²SCAN is usually too narrow, so it needn't be nearer the real one than the gap without.", "Its values with spin–orbit coupling are our DFT code's without it, plus the changes that VASP finds in r²SCAN, since our DFT code can't add it with our PAW files that hold 4f electrons in the core."], "structure": {"cell": {"a": 6.841, "c": 5.951}, "sites": [["Ba", "2a", 0, 0, 0], ["Pr", "4h", 0.1731, 0.6731, 0.5], ["Pt", "2d", 0, 0.5, 0], ["O", "2b", 0, 0, 0.5], ["O", "8k", 0.3604, 0.8604, 0.2503]], "relaxed_in": "r²SCAN", "before_relaxation": {"source": "a calculated one from the Alexandria database", "space_group": "P4/mbm", "cell": {"a": 6.883, "c": 6.001}, "sites": [["Ba", "2a", 0, 0, 0], ["Pr", "4h", 0.1746, 0.6746, 0.5], ["Pt", "2d", 0, 0.5, 0], ["O", "2b", 0, 0, 0.5], ["O", "8k", 0.3606, 0.8606, 0.252]]}}, "values": {"formation_energy_eV_per_atom": -2.831, "energy_above_hull_meV_per_atom": 0, "band_gap_eV": 2.76, "gap_is_direct": false, "least_direct_gap_eV": 3.0, "density_g_per_cm3": 8.28, "volume_Å3_per_atom": 15.47, "magnetic_order_without_4f_moments": "none", "formation_energy_with_spin_orbit_eV_per_atom": -2.822, "band_gap_with_spin_orbit_eV": 2.63, "least_direct_gap_with_spin_orbit_eV": 2.81, "dimensions_of_bonding": 3, "is_polar": false, "nearest_neighbours_Å": {"Pt–O": 2.01, "Pr–O": 2.34, "Ba–O": 2.98}, "neighbours": {"Ba": "10 O (2 at 2.98 and 8 at 3.03 Å)", "Pr": "8 O (2 at 2.34, 2 at 2.53 and 4 at 2.61 Å)", "Pt": "4 O at 2.01 Å [PtO₄ square, angles 84 to 96°]", "O1": "4 Pr at 2.53 Å and 2 Ba at 2.98 Å", "O2": "1 Pt at 2.01 Å, 3 Pr (1 at 2.34 and 2 at 2.61 Å) and 2 Ba at 3.03 Å"}, "shortest_distances_of_other_pairs_Å": {"Pr–Pr": 3.35, "Pr–Pt": 3.41, "Ba–Pt": 3.42, "Ba–Pr": 3.91}, "lowest_mixture_of_other_formulas": [{"formula": "Pr2O3", "space_group": "Ia-3", "share_of_atoms": 0.556, "formation_energy_eV_per_atom": -3.548, "structure_is_from": "the Materials Project"}, {"formula": "Ba4Pt3O9", "space_group": "P1", "share_of_atoms": 0.296, "formation_energy_eV_per_atom": -1.93, "structure_is_from": "the Materials Project"}, {"formula": "Ba2PtO3", "space_group": "Immm", "share_of_atoms": 0.111, "formation_energy_eV_per_atom": -2.184, "structure_is_by_analogy": true}, {"formula": "Pt", "share_of_atoms": 0.037}], "energy_above_that_mixture_meV_per_atom": -45}, "notes_on_the_results": {"notes": ["Through its 10 O, Ba shares faces with 8 Pr, edges with 4 Ba and 4 Pt, and corners with 2 Ba and 8 Pr. Through its 8 O, Pr shares faces with 4 Ba and 5 Pr, edges with 2 Pt, and corners with 4 Ba, 2 Pr and 2 Pt. Through its 4 O, Pt shares edges with 4 Ba and 4 Pr, and corners with 4 Pr.", "The relaxed crystal is itself among the listed phases, one built by analogy with a form of BaNd₂PtO₅.", "No moments survive from a start with parallel spins.", "The band gap is indirect, from Z to M. The least direct gap lies at M.", "In VASP's r²SCAN, the gap with spin–orbit coupling is 2.64 eV, against 2.77 eV without it. Its band edges weren't searched for again with spin–orbit coupling, so its gap with that may be too wide."]}, "run_times": {"relaxation_and_ground_state": ["The learned potential PET-OMat, first guess at the structure, which DFT may not use (18 atoms): 7 s on 4 vCPUs (AMD EPYC).", "Our DFT code, r²SCAN single point, 2 runs (18 atoms): 23 s (128 k-points) and 31 s (36 k-points, spin-polarised) on 4 vCPUs (Intel Xeon).", "Our DFT code, r²SCAN relaxation (18 atoms, 36 k-points, 6 steps): 23 s on 4 vCPUs (Intel Xeon).", "Our DFT code, r²SCAN single point with band energies (18 atoms, 36 k-points, bands at 43 k-points): 15 s on 16 vCPUs (Intel Xeon).", "Our DFT code, r²SCAN single point with band energies, 2 runs (18 atoms, 36 k-points): 20 s (bands at 17 k-points) and 37 s (bands at 23 k-points) on 4 vCPUs (Intel Xeon)."]}}